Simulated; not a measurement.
{"material": "amorphous SiO₂/largely crystalline HfO₂ with an oxide layer of 50% Lu and 50% Yb", "family": "dipole layers between amorphous silica and largely crystalline hafnia", "design": {"dopant": "Lu", "codopant": "Yb", "share": 50}, "added_cations_1e14_per_cm2": {"Lu": 3.63, "Yb": 3.63}, "method": "Learned potentials made this structure. NEP89 quenched the two films, and PET-MAD relaxed them, and then, with every mass set to 25 u, melted the middle of the stack at 5000 K, held it at 3200 K for 4.5 ps, cooled it to 1400 K in 9 ps and then to 100 K, and relaxed it. r²SCAN in VASP at 420 eV (PAW, Γ point, dipole correction) then relaxed it for up to 12 steps, towards 0.12 eV/Å. Atoms tagged 0 stayed where the potentials put them, and those tagged 2 moved as one body. A threshold shift is the vacuum step of a blank, which is the same stack with a layer of HfO₂, less this stack's. The learned potential is poor for open 4f shells, so it melted Lu in place of Yb, and only the DFT relaxation tells the two apart. There Yb is trivalent, with its 4f electrons held in the core, so their levels are left out of the gap. Our DFT code has no PAW file of Eu, Gd or Yb with 4f in the core, so VASP calculated these cells. The undoped ones are our DFT code's.", "check_against_measurements": "This method missed its check: for six elements, differences between mean shifts were 0.32 V off, where 0.25 was allowed and predicting no change gives 0.44. That supports a large change's direction, and not its size. The other quantities are unchecked. No measured shift was compared for Lu. No measured shift was compared for Yb.", "limits": "There is no silicon channel, gate metal or fixed charge, and the layer was put at the interface by hand. The potentials have no explicit long-range electrostatics. PET-MAD's energies favour large dipoles more than r²SCAN's do, so it probably exaggerates differences between layers. The slab's free faces can set its gap. The melt's height is fixed by an assumed volume for each oxide, which the added thickness mostly repeats.", "note": "This is one small glass. Its step scatters from glass to glass by 0.6 to 1.2 V, depending on the layer, so only the mean of many is a prediction. A state's shares are of its weight inside VASP's PAW spheres, and another division would give other shares.", "zero_of_the_shifts": "The blank only adds HfO₂ to HfO₂, which should shift nothing, yet its vacuum step lies 0.26 ± 0.05 V from that of the stack with no layer, for an unknown cause. So the zero of these shifts is unsure by about that much, and those from the blank were mostly more negative than the measured ones.", "threshold_shift_of_all_cells_V": {"mean": -0.288, "standard_error": 0.083, "cells": 128, "mean_from_the_stack_with_no_layer": -0.023}, "r2SCAN": {"vacuum_step_hafnia_less_silica_eV": -1.304, "slab_gap_eV": 3.979, "highest_filled_state_shares": {"Si": 0.0, "O": 0.92, "Hf": 0.07, "Yb": 0.0, "Lu": 0.01}, "lowest_empty_state_shares": {"Si": 0.0, "O": 0.15, "Hf": 0.85, "Yb": 0.0, "Lu": 0.0}, "threshold_shift_V": -0.224, "largest_force_left_eV_per_angstrom": 0.753, "dopants": {"Lu": {"effective_coordination_number": 5.04, "oxygen_bond_angstrom": 2.172, "share_of_its_oxygens_on_Si": 0.45, "share_of_its_oxygens_on_Hf": 0.45}, "Yb": {"effective_coordination_number": 4.92, "oxygen_bond_angstrom": 2.189, "share_of_its_oxygens_on_Si": 0.65, "share_of_its_oxygens_on_Hf": 0.35}}, "Si_O_Si_bridges": 41, "oxygens_on_one_Si": 14, "O_O_bonds": 0}, "structure_from_the_learned_potentials": {"cell_angstrom": [10.5, 10.5, 29.0], "elements": "Si O O O O O O O O O Si O Si O O Si Si Si O O O O Si O O O O O Si O O Si O O O Si Si O O O O O O O O Si O Si O O Si Si Si O Si Si Si Si O O Si O O Si O O O Si O O Si O O O Hf Hf Hf O O Hf Hf O O O O Hf O O O Hf O O Hf O O O Hf O O Hf Hf Hf O Hf O O O O Hf O Hf O O O Hf Hf O O O O Hf O Hf O Hf O O O O Hf O O O O O O O Hf O O O O Hf Hf O Yb Yb O O O O Lu O Yb O Lu O Yb O O O Lu Lu O", "tags": "10111111100010110000100100100100111111000100100010111111100011001100011121121111111122221112121212122121122122222111212221212212122211211121122211111111111111111111", "positions_angstrom": [[7.355, 3.252, 12.53], [1.604, 3.578, 8.543], [9.086, 1.554, 9.582], [0.145, 3.279, 10.753], [8.633, 2.258, 12.129], [8.049, 9.668, 9.736], [0.809, 1.26, 14.162], [7.25, 4.602, 11.717], [5.424, 9.103, 10.335], [5.848, 6.997, 8.906], [1.526, 3.075, 7.01], [8.261, 9.441, 5.279], [0.495, 0.139, 13.019], [1.726, 1.472, 6.945], [0.3, 5.578, 9.551], [10.057, 6.891, 10.152], [8.939, 3.014, 5.925], [4.393, 4.19, 6.952], [9.164, 0.213, 7.402], [5.529, 4.785, 5.894], [6.784, 0.21, 11.798], [5.599, 0.946, 6.108], [9.341, 0.075, 5.784], [9.939, 6.973, 11.72], [7.541, 5.536, 7.463], [2.897, 3.779, 6.346], [7.828, 8.08, 15.712], [0.413, 10.182, 5.522], [8.28, 0.438, 8.722], [2.393, 6.961, 12.287], [4.138, 5.215, 8.185], [7.196, 8.347, 5.911], [2.348, 4.626, 10.968], [7.338, 8.123, 11.839], [2.799, 9.66, 10.02], [1.846, 7.98, 13.44], [1.946, 8.636, 9.08], [7.732, 3.343, 14.124], [1.435, 9.415, 7.762], [3.192, 10.084, 5.874], [8.231, 4.339, 5.222], [1.548, 9.434, 12.794], [5.116, 2.912, 7.648], [6.744, 0.899, 8.437], [8.531, 6.853, 9.527], [7.1, 5.345, 5.904], [7.702, 2.66, 6.949], [7.386, 6.855, 8.407], [3.061, 7.455, 8.774], [7.171, 6.848, 5.223], [1.122, 4.26, 9.94], [4.324, 6.502, 9.114], [5.369, 1.025, 12.011], [5.906, 2.501, 12.415], [4.325, 10.15, 9.726], [9.767, 1.964, 10.981], [6.946, 9.375, 10.908], [1.708, 10.411, 6.506], [7.702, 8.119, 7.441], [9.097, 1.572, 5.133], [6.907, 6.908, 15.078], [5.672, 7.49, 14.177], [4.488, 10.1, 8.103], [6.295, 1.896, 7.246], [0.559, 8.103, 9.685], [4.458, 0.33, 13.112], [5.653, 8.899, 5.929], [4.717, 10.113, 6.494], [10.487, 3.394, 6.436], [4.596, 1.032, 10.537], [3.244, 5.657, 11.841], [4.383, 6.206, 10.739], [4.524, 5.94, 23.866], [0.701, 5.891, 20.199], [7.353, 9.874, 16.556], [5.962, 9.443, 22.34], [7.98, 4.171, 15.998], [2.069, 4.441, 15.018], [7.805, 6.231, 13.894], [7.519, 0.588, 19.804], [4.937, 9.454, 18.463], [1.153, 1.302, 17.727], [6.353, 2.411, 20.152], [6.133, 5.999, 20.24], [2.082, 5.942, 23.815], [0.712, 2.442, 22.334], [9.774, 9.442, 23.866], [4.848, 0.693, 22.048], [3.764, 2.631, 16.276], [2.03, 0.864, 19.526], [6.394, 0.613, 18.098], [10.096, 7.692, 22.052], [5.016, 2.363, 17.846], [4.849, 7.691, 22.053], [6.28, 7.816, 18.171], [10.098, 4.193, 22.05], [1.904, 7.524, 19.612], [2.082, 2.443, 23.808], [0.764, 3.996, 18.093], [8.628, 4.191, 23.443], [5.965, 2.442, 22.345], [7.159, 4.278, 19.69], [9.774, 5.942, 23.866], [7.464, 7.745, 19.759], [6.042, 9.439, 20.253], [4.848, 4.191, 22.052], [2.123, 0.69, 21.853], [3.393, 2.882, 19.133], [0.713, 5.943, 22.34], [2.082, 9.446, 23.813], [3.376, 4.19, 23.441], [7.333, 2.445, 23.822], [7.376, 4.188, 21.859], [3.181, 5.838, 19.616], [2.072, 4.159, 19.731], [10.02, 5.589, 18.217], [7.375, 0.697, 21.859], [1.001, 2.429, 20.28], [7.375, 7.692, 21.858], [4.523, 9.441, 23.864], [3.376, 0.69, 23.438], [9.5, 5.648, 16.344], [5.962, 5.941, 22.342], [6.444, 5.651, 16.007], [3.377, 7.69, 23.442], [7.332, 9.445, 23.813], [8.431, 9.37, 19.168], [2.126, 4.194, 21.854], [1.299, 9.492, 20.038], [8.627, 7.691, 23.442], [9.776, 2.441, 23.863], [10.096, 0.691, 22.048], [3.806, 0.551, 18.672], [2.907, 8.113, 14.656], [4.523, 2.439, 23.867], [9.758, 2.903, 15.895], [9.021, 1.744, 19.551], [9.84, 2.15, 17.833], [7.333, 5.943, 23.815], [5.224, 9.536, 16.494], [8.938, 0.616, 16.741], [2.125, 7.692, 21.858], [0.713, 9.442, 22.338], [8.628, 0.692, 23.443], [6.536, 2.896, 16.507], [8.808, 1.329, 14.586], [4.671, 9.332, 14.514], [9.564, 10.016, 13.516], [4.25, 5.175, 13.022], [5.617, 4.24, 18.432], [8.531, 6.083, 19.468], [1.614, 2.536, 15.726], [3.52, 8.135, 18.617], [4.228, 4.492, 15.182], [7.046, 0.151, 14.855], [1.647, 6.381, 15.868], [0.239, 0.815, 11.56], [9.132, 7.86, 13.354], [0.559, 7.37, 14.226], [0.95, 7.032, 17.857], [3.655, 5.956, 16.508], [4.774, 6.197, 18.263], [6.239, 6.308, 12.252], [8.511, 3.917, 18.113]]}, "structure_after_r2SCAN": {"cell_angstrom": [10.5, 10.5, 29.0], "elements": "Si O O O O O O O O O Si O Si O O Si Si Si O O O O Si O O O O O Si O O Si O O O Si Si O O O O O O O O Si O Si O O Si Si Si O Si Si Si Si O O Si O O Si O O O Si O O Si O O O Hf Hf Hf O O Hf Hf O O O O Hf O O O Hf O O Hf O O O Hf O O Hf Hf Hf O Hf O O O O Hf O Hf O O O Hf Hf O O O O Hf O Hf O Hf O O O O Hf O O O O O O O Hf O O O O Hf Hf O Yb Yb O O O O Lu O Yb O Lu O Yb O O O Lu Lu O", "tags": "10111111100010110000100100100100111111000100100010111111100011001100011121121111111122221112121212122121122122222111212221212212122211211121122211111111111111111111", "positions_angstrom": [[7.242, 3.276, 12.447], [1.604, 3.578, 8.543], [9.085, 1.561, 9.559], [0.124, 3.26, 10.76], [8.531, 2.294, 12.068], [8.022, 9.683, 9.75], [0.534, 1.26, 14.209], [7.172, 4.651, 11.669], [5.368, 9.102, 10.333], [5.848, 6.997, 8.906], [1.526, 3.075, 7.01], [8.261, 9.441, 5.279], [0.321, 0.124, 13.06], [1.726, 1.472, 6.945], [0.255, 5.549, 9.528], [10.039, 6.87, 10.14], [8.939, 3.014, 5.925], [4.393, 4.19, 6.952], [9.164, 0.213, 7.402], [5.529, 4.785, 5.894], [6.672, 0.221, 11.796], [5.599, 0.946, 6.108], [9.341, 0.075, 5.784], [9.922, 6.954, 11.708], [7.541, 5.536, 7.463], [2.897, 3.779, 6.346], [7.453, 8.018, 15.772], [0.413, 10.182, 5.522], [8.28, 0.438, 8.722], [2.293, 6.968, 12.257], [4.138, 5.215, 8.185], [7.196, 8.347, 5.911], [2.3, 4.62, 10.954], [7.286, 8.121, 11.788], [2.757, 9.64, 10.026], [1.694, 7.943, 13.425], [1.925, 8.618, 9.072], [7.496, 3.248, 14.067], [1.435, 9.415, 7.762], [3.192, 10.084, 5.874], [8.231, 4.339, 5.222], [1.413, 9.438, 12.862], [5.116, 2.912, 7.648], [6.744, 0.899, 8.437], [8.521, 6.852, 9.522], [7.1, 5.345, 5.904], [7.702, 2.66, 6.949], [7.386, 6.855, 8.407], [3.06, 7.464, 8.741], [7.171, 6.848, 5.223], [1.083, 4.24, 9.932], [4.313, 6.508, 9.106], [5.257, 1.074, 11.923], [5.796, 2.554, 12.249], [4.272, 10.14, 9.706], [9.712, 1.971, 10.981], [6.89, 9.396, 10.896], [1.708, 10.411, 6.506], [7.702, 8.119, 7.441], [9.097, 1.572, 5.133], [6.648, 6.864, 14.968], [5.498, 7.524, 13.995], [4.488, 10.1, 8.103], [6.295, 1.896, 7.246], [0.546, 8.07, 9.669], [4.279, 0.443, 13.006], [5.653, 8.899, 5.929], [4.717, 10.113, 6.494], [10.487, 3.394, 6.436], [4.538, 1.057, 10.436], [3.163, 5.658, 11.837], [4.308, 6.226, 10.737], [3.947, 5.841, 23.715], [0.155, 5.796, 20.057], [6.956, 9.802, 16.491], [5.386, 9.344, 22.188], [7.537, 4.038, 15.935], [1.81, 4.474, 14.991], [7.618, 6.264, 13.8], [7.005, 0.496, 19.681], [4.454, 9.354, 18.299], [0.717, 1.201, 17.664], [5.801, 2.311, 20.007], [5.642, 5.902, 20.132], [1.505, 5.843, 23.664], [0.135, 2.343, 22.183], [9.198, 9.343, 23.715], [4.271, 0.594, 21.897], [3.284, 2.584, 16.298], [1.58, 0.782, 19.422], [5.917, 0.54, 17.981], [9.52, 7.593, 21.9], [4.534, 2.264, 17.798], [4.272, 7.592, 21.902], [5.751, 7.698, 18.087], [9.521, 4.094, 21.899], [1.382, 7.438, 19.48], [1.505, 2.344, 23.656], [0.332, 3.929, 17.92], [8.051, 4.092, 23.292], [5.388, 2.343, 22.193], [6.672, 4.17, 19.566], [9.198, 5.843, 23.715], [6.962, 7.647, 19.633], [5.511, 9.349, 20.114], [4.271, 4.092, 21.901], [1.547, 0.591, 21.701], [2.885, 2.747, 19.133], [0.136, 5.844, 22.189], [1.505, 9.347, 23.662], [2.799, 4.091, 23.289], [6.756, 2.346, 23.671], [6.799, 4.089, 21.708], [2.621, 5.727, 19.522], [1.552, 4.059, 19.611], [9.531, 5.512, 18.068], [6.799, 0.598, 21.708], [0.434, 2.336, 20.114], [6.798, 7.593, 21.707], [3.946, 9.342, 23.712], [2.799, 0.591, 23.287], [8.846, 5.582, 16.284], [5.385, 5.842, 22.191], [6.076, 5.529, 15.717], [2.8, 7.591, 23.29], [6.756, 9.346, 23.662], [7.906, 9.281, 19.049], [1.549, 4.095, 21.703], [0.794, 9.396, 19.908], [8.05, 7.592, 23.291], [9.199, 2.342, 23.712], [9.52, 0.592, 21.897], [3.337, 0.447, 18.55], [2.762, 8.052, 14.641], [3.946, 2.34, 23.715], [9.36, 2.822, 15.893], [8.468, 1.687, 19.488], [9.422, 2.065, 17.825], [6.756, 5.844, 23.664], [4.851, 9.478, 16.364], [8.522, 0.575, 16.726], [1.548, 7.593, 21.706], [0.136, 9.343, 22.187], [8.051, 0.592, 23.292], [5.941, 2.884, 16.378], [8.535, 1.233, 14.552], [4.506, 9.355, 14.34], [9.385, 9.968, 13.505], [4.132, 5.147, 13.023], [5.13, 4.166, 18.35], [8.019, 6.001, 19.303], [1.194, 2.649, 15.732], [3.03, 8.045, 18.542], [4.034, 4.371, 15.188], [6.749, 0.041, 14.762], [1.531, 6.401, 15.826], [0.131, 0.8, 11.596], [9.004, 7.809, 13.284], [0.408, 7.336, 14.213], [0.503, 6.914, 17.702], [3.423, 5.87, 16.49], [4.289, 6.119, 18.328], [6.137, 6.338, 12.171], [8.056, 3.788, 18.046]]}, "run_times": ["melt and quench of 2 cells with the learned potential PET-MAD, 64 runs (164 atoms): 2,031 to 5,452 s each on 4 vCPUs (AMD EPYC, Intel Xeon).", "r²SCAN relaxation in VASP, 128 runs (164 atoms): 2,058 to 8,592 s each on 16 vCPUs (AMD EPYC, Intel Xeon).", "HSE06 single point in VASP, 4 runs (164 atoms): 1,301 to 2,022 s each on 16 vCPUs (AMD EPYC, Intel Xeon)."]}